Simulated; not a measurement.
{"formula": "Ti6RuTe2", "space_group": "P-62m", "property": "plasma frequency and Fermi velocity", "method": {"name": "r²SCAN", "program": "The DFT code and BoltzTraP2 26.3.1", "known_error": "In our tests on 28 metals, its plasma frequencies missed the measured ones by 13% in the median and were mostly too high, most of all in the magnets Fe and FeSn, at 1.7 and 2.6 times the measured."}, "notes": ["BoltzTraP2 interpolated the bands from 120 irreducible k-points. The sums over the Fermi surface are at 300 K, without spin–orbit coupling. The plasma frequency is Drude's, unscreened. All electrons are taken to have one mean free path λ, which isn't calculated. Correlations that make electrons heavier are left out."], "structure": {"cell": {"a": 7.343, "c": 3.436}, "sites": [["Ti", "3f", 0.4008, 0, 0], ["Ti", "3g", 0.7518, 0, 0.5], ["Ru", "1a", 0, 0, 0], ["Te", "2d", "1/3", "2/3", 0.5]], "relaxed_in": "r²SCAN", "starting_structure": "a calculated one from the Open Quantum Materials Database"}, "values": {"plasma_frequency_eV": 3.14, "rms_fermi_velocity_1e5_m_per_s": 2.83, "resistivity_times_mean_free_path_1e-16_ohm_m2": 14.9, "lowest_plasma_frequency_eV": 1.89, "highest_plasma_frequency_eV": 4.73, "resistivity_times_mean_free_path_along_best_axis_1e-16_ohm_m2": 6.8, "resistivity_times_mean_free_path_along_worst_axis_1e-16_ohm_m2": 36.9}, "ground_state": {"method": "r²SCAN", "program": "dft", "energy_above_hull_meV_per_atom": 110, "magnetic_order": "none"}, "notes_on_the_results": {"notes": ["The plasma frequency is 1.89 eV in the ab plane and 4.73 along c, with a root mean square of 3.14. On their own k-mesh, these sums have 0.84 states per eV and atom at the Fermi level.", "The resistivity times λ is 36.9 × 10⁻¹⁶ Ω m² in the ab plane and 6.80 along c, with a harmonic mean of 14.9."]}, "run_times": {"this_property": ["r²SCAN single point with band energies, 2 runs (9 atoms, 324 k-points): 26 s (bands at 64 k-points) and 32 s (bands at 120 k-points) on 4 vCPUs (AMD EPYC).", "r²SCAN single point with band energies (9 atoms, 324 k-points, bands at 320 k-points): 30 s on 16 vCPUs (AMD EPYC).", "BoltzTraP2, band interpolation and Boltzmann transport, 2 runs (9 atoms, 10 bands): 4 s (64 irreducible k-points) and 4 s (120 irreducible k-points) on 4 vCPUs (AMD EPYC).", "Together these used 12 vCPU-minutes."]}}